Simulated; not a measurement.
{"material": "Hf0.5Zr0.5O2 with Y on 12.5% of the cation sites and Mo on 6.25% of the cation sites, stress-free", "series": ["Hf0.5Zr0.5O2 with 4 X on cation sites and 2 Mo on cation sites, in a cell of 32 formula units, stress-free: the element X changes", "Hf0.5Zr0.5O2 with 2n Y on cation sites and n Mo on cation sites, in a cell of 32 formula units, stress-free: the number n changes", "Fluorite oxides with 4 Y on cation sites and 2 Mo on cation sites, in a cell of 32 formula units, stress-free: the host changes"], "method": "Plane-wave PAW DFT in our DFT code, with static nuclei, in a neutral periodic cell of 32 formula units, Hf13Zr13Y4Mo2O64. Structures were searched with the learned potential PET-MAD, which also proposed the steps, and relaxed on r²SCAN+rVV10's forces at the k-point (¼, ¼, ¼). Values in r²SCAN, PBEsol and LDA are each relaxed again in that functional, on its own lattice, and HSE06's are single points on the r²SCAN+rVV10 structures. Energies, gaps and charges are taken on four k-points that include Γ, after a search for lower electronic states, which also tries spin in the main method, and in the others if the gap is narrow. A gap is between the last filled and the first empty level there, a defect's included. The smooth cutoff is centred at 570 eV, or 510 eV in HSE06. The cell's edges are free and its angles held. The polar phase's long axis is a, its polar and spacer layers alternate along b, and its polar axis is c. Space groups are those of the pure oxides. The starting state was tested for a plateau by relaxing its atoms further, towards 0.001 eV/Å, and then its cell if they moved, and any fall of over 0.5 meV per formula unit was kept. The reversed states and any minimum on a route weren't tested so. The cations are in one fixed quasi-random arrangement. Coordinations are Hoppe's effective ones, with their weighted bond lengths. The dopants' and vacancies' sites aren't searched again in the reversed state, so it can differ in energy. Uniform reversal is a climbing elastic band on which the rows of anions along c are held in step, as is the ions' net shift along a and b. The atoms are otherwise free. A barrier is its top over the starting state. That top wasn't tested for a second unstable direction, so a lower way may lie beside it. The polarisation is half the charge that a reversal moves along c, by Berry phases. Those phases, and the images' and the reversed state's energies, are at (¼, ¼, ¼). The steepest slope is the field along c at which the band's own path would run downhill throughout. Nothing is relaxed in a field, so it only estimates the intrinsic coercive field. Real films switch by nuclei and moving walls, at lower fields. The free path holds no atoms, and its barrier depends on the cell's size. It was searched with PET-MAD, on which its way between the saddles rests. The other methods have only the saddle that is highest in the main one.", "known_errors": ["The checks against measurements give mean differences, for r²SCAN+rVV10 unless another method is named. Our marks were set beforehand. A value's is in brackets, and changes between compositions or stresses have to be within 50% of their size, with 80% going the right way.", "The polarisation by the tetragonal route, against spontaneous ones inferred from Y-doped HfO2 films: 12% off on 3 values (mark 20%). This met our marks.", "That polarisation, against √3 times the remanent one of (111) HfO2 films with Ce, Y or Zr: 2.1 times as large on 5 values (mark 20%); the changes are 46% off; 2 of 2 go the right way. This missed our marks. A remanent value counts only the part of a film that is polar and switches.", "The steepest slope of a uniform reversal's energy against its polarisation, on the route where it's least, against the coercive fields along c of (111) HfO2 films with Ce, Y or Zr: 7.7 times as large on 5 values (mark 50%). This missed our marks. Films switch by nuclei and moving walls.", "Barriers have no measured values. Other dopants weren't checked, nor the effects of vacancies or strain.", "VASP's r²SCAN+rVV10 differs by 4% on 22 barriers (of 74 meV per formula unit on average).", "In undoped crystals, on 24 barriers (of 106 meV per formula unit on average), the differences from the RPA are 5% for r²SCAN+rVV10, 7% for r²SCAN, 5% for PBEsol, 9% for LDA and 12% for HSE06.", "The free path is searched twice, the second time harder, and the lower sound one is kept. ", "Our DFT code warns that the Berry phases' mesh is coarse, but 2×2×4 k-points changed 15 polarisations by 0.3% at most.", "Another quasi-random arrangement of the dopants changed 48 uniform barriers by 11% on average, and 37 meV per formula unit at most."], "doubts": ["Some of these results are doubtful; see the notes after them."], "starting_state": {"r²SCAN+rVV10": {"a_b_c_A": [5.29, 5.074, 5.094], "volume_per_cation_site_A3": 34.19, "by_element": {"Y": {"coordination": 6.7, "bond_A": 2.264, "bader_charge_e": 2.25}, "Hf": {"coordination": 6.6, "bond_A": 2.13, "bader_charge_e": 2.73}, "Zr": {"coordination": 6.5, "bond_A": 2.141, "bader_charge_e": 2.68}, "Mo": {"coordination": 5.1, "bond_A": 1.9, "bader_charge_e": 2.84}, "O": {"coordination": 3.2, "bond_A": 2.119, "bader_charge_e": -1.33}}, "mean_anion_shifts_from_fluorite_A": {"tetragonal_along_a": 0.363, "polar_along_c": 0.264, "antipolar_along_c": 0.264}}, "gap_eV": {"r²SCAN+rVV10": 2.12, "HSE06": 3.09}}, "uniform_reversal": {"by the tetragonal structure": {"motion": "The threefold oxygens go back through their fluorite sites, and the same layers end polar.", "barrier_meV_per_formula_unit": {"r²SCAN+rVV10": 26.2, "r²SCAN": 22.5, "PBEsol": 26.9, "LDA": 28.5, "HSE06": 18.5}, "polarisation_uC_per_cm2": {"r²SCAN+rVV10": 48.2, "r²SCAN": 42.8, "PBEsol": 48.7, "LDA": 52.1}, "steepest_slope_as_a_field_there_and_back_MV_per_cm": {"r²SCAN+rVV10": [9.4, 9.1], "r²SCAN": [8.2, 8.2], "PBEsol": [9.4, 9.0], "LDA": [11.7, 11.0]}, "reversed_state's_energy_meV_per_formula_unit": {"r²SCAN+rVV10": 4.0, "r²SCAN": 1.6, "PBEsol": 3.3, "LDA": 2.9}, "r²SCAN+rVV10": {"tetragonal_minimum": "a distorted one, in which only 62% of the Hf and Zr that could have eight bonds keep them", "note": "A structure on the way lies below both polar states, so they're only metastable against it.", "anions'_mean_travel_against_the_cations_A": 0.527, "effective_charge_of_an_anion_over_that_travel_e": -1.95, "images": {"charge_switched_uC_per_cm2": [0.0, 7.3, 14.7, 22.3, 32.5, 43.6, 52.4, 59.6, 68.1, 76.8, 82.5, 88.9, 96.4], "energy_meV_per_formula_unit": [0.0, 7.5, 20.5, 26.1, 17.4, -3.6, -13.0, -3.8, 12.3, 19.9, 16.5, 8.2, 4.0], "largest_force_left_eV_per_A": 0.07}}, "top": {"r²SCAN+rVV10": {"a_b_c_A": [5.288, 5.103, 5.104], "volume_per_cation_site_A3": 34.44, "by_element": {"Y": {"coordination": 6.8, "bond_A": 2.28, "bader_charge_e": 2.26}, "Hf": {"coordination": 6.2, "bond_A": 2.116, "bader_charge_e": 2.73}, "Zr": {"coordination": 6.3, "bond_A": 2.139, "bader_charge_e": 2.69}, "Mo": {"coordination": 4.4, "bond_A": 1.831, "bader_charge_e": 2.85}, "O": {"coordination": 3.0, "bond_A": 2.102, "bader_charge_e": -1.33}}, "mean_anion_shifts_from_fluorite_A": {"tetragonal_along_a": 0.323, "polar_along_c": 0.136, "antipolar_along_c": 0.118}}, "gap_eV": {"r²SCAN+rVV10": 2.27, "HSE06": 3.26}}}, "with the layers changing roles": {"motion": "The spacer layers turn polar as the polar ones turn into spacers. Halfway is the Pbcn structure, or the tetragonal one where the antipolar shift vanishes.", "barrier_meV_per_formula_unit": {"r²SCAN+rVV10": 25.8, "r²SCAN": 22.1, "PBEsol": 25.7, "LDA": 27.1, "HSE06": 18.9}, "polarisation_uC_per_cm2": {"r²SCAN+rVV10": 46.6, "r²SCAN": 43.8, "PBEsol": 47.2, "LDA": 52.0}, "steepest_slope_as_a_field_there_and_back_MV_per_cm": {"r²SCAN": [8.2, 5.3], "LDA": [9.1, 7.3]}, "reversed_state's_energy_meV_per_formula_unit": {"r²SCAN+rVV10": 6.2, "r²SCAN": 4.0, "PBEsol": 5.5, "LDA": 6.7}, "no_field": "In r²SCAN+rVV10 and PBEsol the band takes another way, or is too irregular for one.", "antipolar_shift_near_halfway_A": {"r²SCAN+rVV10": 0.02, "r²SCAN": 0.02, "PBEsol": 0.03, "LDA": 0.02}, "r²SCAN+rVV10": {"anions'_mean_travel_against_the_cations_A": 0.508, "effective_charge_of_an_anion_over_that_travel_e": -1.96, "images": {"charge_switched_uC_per_cm2": [0.0, -1.3, 0.9, 0.3, 0.8, 1.5, 4.4, 1.1, -0.9, -0.7, 0.2, 1.1, 3.9, 8.7, 14.3, 21.9, 28.8, 39.8, 56.2, 66.1, 74.5, 82.0, 87.8, 93.2], "energy_meV_per_formula_unit": [0.0, 0.5, 0.2, 0.1, 0.1, 0.3, 2.5, 0.2, 0.1, 0.1, 0.0, 0.2, 2.2, 9.6, 19.9, 25.7, 22.7, 10.8, 5.4, 15.6, 20.2, 16.0, 9.6, 6.2], "largest_force_left_eV_per_A": 0.07}}, "top": {"r²SCAN+rVV10": {"a_b_c_A": [5.293, 5.106, 5.093], "volume_per_cation_site_A3": 34.41, "by_element": {"Y": {"coordination": 6.8, "bond_A": 2.28, "bader_charge_e": 2.26}, "Hf": {"coordination": 6.2, "bond_A": 2.116, "bader_charge_e": 2.73}, "Zr": {"coordination": 6.3, "bond_A": 2.139, "bader_charge_e": 2.69}, "Mo": {"coordination": 4.5, "bond_A": 1.851, "bader_charge_e": 2.86}, "O": {"coordination": 3.0, "bond_A": 2.107, "bader_charge_e": -1.33}}, "mean_anion_shifts_from_fluorite_A": {"tetragonal_along_a": 0.328, "polar_along_c": 0.137, "antipolar_along_c": 0.116}}, "gap_eV": {"r²SCAN+rVV10": 2.23, "HSE06": 3.22}}}, "across the cation planes": {"motion": "The threefold oxygens go on through a plane of cations, by the Pbcm structure. That moves charge the opposite way to the other two routes.", "barrier_meV_per_formula_unit": {"r²SCAN+rVV10": 166.0, "r²SCAN": 179.3, "PBEsol": 167.7, "LDA": 163.0, "HSE06": 199.7}, "polarisation_uC_per_cm2": {"r²SCAN+rVV10": 71.4, "r²SCAN": 73.9, "PBEsol": 71.3, "LDA": 70.2}, "steepest_slope_as_a_field_there_and_back_MV_per_cm": {"r²SCAN+rVV10": [17.0, 17.1], "r²SCAN": [18.0, 18.0], "PBEsol": [17.8, 18.0], "LDA": [17.8, 18.0]}, "reversed_state's_energy_meV_per_formula_unit": {"r²SCAN+rVV10": 4.4, "r²SCAN": 4.3, "PBEsol": 4.1, "LDA": 3.5}, "r²SCAN+rVV10": {"anions'_mean_travel_against_the_cations_A": 0.748, "effective_charge_of_an_anion_over_that_travel_e": -2.04, "images": {"charge_switched_uC_per_cm2": [0.0, 8.8, 20.2, 34.8, 52.3, 71.2, 89.9, 106.9, 121.9, 133.9, 142.8], "energy_meV_per_formula_unit": [0.0, 9.4, 42.2, 94.7, 146.0, 165.8, 148.6, 99.6, 45.6, 13.4, 4.4], "largest_force_left_eV_per_A": 0.05}}, "top": {"r²SCAN+rVV10": {"a_b_c_A": [5.313, 5.016, 4.998], "volume_per_cation_site_A3": 33.3, "by_element": {"Y": {"coordination": 6.7, "bond_A": 2.271, "bader_charge_e": 2.24}, "Hf": {"coordination": 6.1, "bond_A": 2.116, "bader_charge_e": 2.71}, "Zr": {"coordination": 6.2, "bond_A": 2.135, "bader_charge_e": 2.67}, "Mo": {"coordination": 5.1, "bond_A": 1.896, "bader_charge_e": 2.82}, "O": {"coordination": 3.0, "bond_A": 2.102, "bader_charge_e": -1.32}}, "mean_anion_shifts_from_fluorite_A": {"tetragonal_along_a": 0.372, "polar_along_c": 0.627, "antipolar_along_c": 0.628}}, "gap_eV": {"r²SCAN+rVV10": 1.48, "HSE06": 2.41}}}}, "easiest_uniform_route": {"r²SCAN+rVV10": "with the layers changing roles or by the tetragonal structure (within 2 meV)", "r²SCAN": "with the layers changing roles or by the tetragonal structure (within 2 meV)", "PBEsol": "with the layers changing roles or by the tetragonal structure (within 2 meV)", "HSE06": "by the tetragonal structure or with the layers changing roles (within 2 meV)"}, "lowest_free_path_found": {"search": "PET-MAD relaxed 14 paths, towards 3 reversed states. The one that was kept, by its r²SCAN+rVV10 top, began as the route by the tetragonal structure, taken as a moving front. It has 2 high summits in PET-MAD, of which r²SCAN+rVV10 refined 1.", "barrier_meV_per_formula_unit": {"r²SCAN+rVV10": 18.8, "r²SCAN": 14.7, "PBEsol": 18.9, "LDA": 23.1, "HSE06": 10.1}, "PET-MAD": {"deepest_well_on_the_way_under_both_polar_states_meV_per_formula_unit": 17}, "r²SCAN+rVV10": {"barrier_eV_per_cell": 0.6, "barrier_over_the_lowest_uniform_one": 0.73, "rows_of_oxygen_at_the_top": {"under a fifth of the way": 3, "on their way": 5, "over four fifths of the way": 0}}, "top": {"r²SCAN+rVV10": {"a_b_c_A": [5.303, 5.103, 5.099], "volume_per_cation_site_A3": 34.5, "by_element": {"Y": {"coordination": 6.7, "bond_A": 2.273, "bader_charge_e": 2.25}, "Hf": {"coordination": 6.2, "bond_A": 2.114, "bader_charge_e": 2.73}, "Zr": {"coordination": 6.4, "bond_A": 2.141, "bader_charge_e": 2.69}, "Mo": {"coordination": 4.7, "bond_A": 1.851, "bader_charge_e": 2.86}, "O": {"coordination": 3.0, "bond_A": 2.105, "bader_charge_e": -1.33}}, "mean_anion_shifts_from_fluorite_A": {"tetragonal_along_a": 0.34, "polar_along_c": 0.159, "antipolar_along_c": 0.147}}, "gap_eV": {"r²SCAN+rVV10": 2.26, "HSE06": 3.26}}}, "changes": {"from": "Hf0.5Zr0.5O2, stress-free", "the barrier to uniform reversal by the tetragonal structure, in meV per formula unit": {"r²SCAN+rVV10": -36.0, "r²SCAN": -38.6, "PBEsol": -32.3, "LDA": -28.4, "HSE06": -40.9, "methods_agree_on_the_sign": "yes"}, "the barrier to uniform reversal with the layers changing roles, in meV per formula unit": "Not compared, as the two cases' bands pass by different structures halfway.", "the barrier to uniform reversal across the cation planes, in meV per formula unit": {"r²SCAN+rVV10": 17.8, "r²SCAN": 17.5, "PBEsol": 15.3, "LDA": 14.7, "HSE06": 18.2, "methods_agree_on_the_sign": "yes"}, "the barrier on the lowest free path found, in meV per formula unit": {"r²SCAN+rVV10": -38.0, "r²SCAN": -46.7, "PBEsol": -37.4, "LDA": -32.8, "methods_agree_on_the_sign": "yes", "note": "The two paths lead to different reversed states, by different routes, which the methods can rank differently."}, "the polarisation that reverses by the tetragonal structure, in μC/cm²": {"r²SCAN+rVV10": -5.6, "r²SCAN": -9.2, "PBEsol": -5.8, "LDA": -4.6, "methods_agree_on_the_sign": "yes"}, "the polarisation that reverses across the cation planes, in μC/cm²": {"r²SCAN+rVV10": 4.1, "r²SCAN": 5.4, "PBEsol": 4.3, "LDA": 3.5, "methods_agree_on_the_sign": "yes"}}, "r²SCAN+rVV10_structure_at_the_top_with_the_layers_changing_roles": {"cell_A": [[10.587, 0.0, 0.0], [0.0, 10.211, 0.0], [0.0, 0.0, 10.187]], "fractional_positions": {"Y": "0.0123 0.0031 0.0049; 0.5033 0.4932 0.5117; 0.4900 0.7455 0.7573; 0.7491 0.5044 0.2653", "Hf": "0.0018 0.0046 0.5124; 0.9946 0.2467 0.7537; 0.0007 0.5127 0.5133; 0.9846 0.7544 0.2664; 0.2576 0.2327 0.5066; 0.2570 0.7369 0.5043; 0.4903 0.2445 0.7593; 0.5110 0.5168 0.0048; 0.5118 0.7527 0.2523; 0.7384 0.0080 0.7539; 0.7693 0.2459 0.0032; 0.7596 0.2523 0.5190; 0.7662 0.7435 0.0040", "Zr": "0.9844 0.2507 0.2599; 0.0087 0.5054 0.0042; 0.9900 0.7475 0.7597; 0.2257 0.9955 0.2631; 0.2402 0.0065 0.7548; 0.2593 0.2482 0.9972; 0.2401 0.5111 0.7527; 0.2683 0.7569 0.0155; 0.5164 0.0055 0.0067; 0.4925 0.9861 0.5088; 0.7497 0.0047 0.2602; 0.7392 0.5052 0.7621; 0.7479 0.7494 0.5111", "Mo": "0.2287 0.5001 0.2577; 0.5134 0.2457 0.2609", "O": "0.1574 0.1401 0.1393; 0.0950 0.1326 0.3891; 0.1417 0.1361 0.6321; 0.1181 0.1478 0.8787; 0.0772 0.4014 0.1667; 0.1709 0.3845 0.3923; 0.0871 0.3930 0.6508; 0.1711 0.3982 0.9095; 0.1621 0.6214 0.1428; 0.1006 0.6270 0.3823; 0.1343 0.6401 0.6337; 0.1079 0.6379 0.8881; 0.0990 0.8689 0.1546; 0.1483 0.8795 0.4112; 0.0770 0.9006 0.6650; 0.1748 0.8893 0.9008; 0.4154 0.1581 0.1423; 0.3378 0.0834 0.3972; 0.3929 0.1222 0.6315; 0.3608 0.1131 0.8861; 0.3150 0.3924 0.1582; 0.4150 0.3181 0.3875; 0.3360 0.3592 0.6510; 0.4225 0.3549 0.9179; 0.4076 0.6350 0.1349; 0.3341 0.5836 0.3764; 0.3726 0.6174 0.6309; 0.3572 0.6095 0.8934; 0.3473 0.8822 0.1615; 0.4122 0.8264 0.4120; 0.3310 0.8722 0.6405; 0.4178 0.8610 0.9227; 0.6561 0.1491 0.1404; 0.5855 0.1207 0.3696; 0.6422 0.1378 0.6300; 0.6093 0.1387 0.8832; 0.5645 0.3882 0.1696; 0.6520 0.3631 0.4030; 0.5916 0.3864 0.6762; 0.6726 0.3990 0.9284; 0.6469 0.6406 0.1308; 0.6035 0.6360 0.3842; 0.6441 0.6300 0.6346; 0.6156 0.6341 0.8874; 0.5918 0.9063 0.1616; 0.6537 0.8907 0.4058; 0.5889 0.8998 0.6559; 0.6687 0.8983 0.9129; 0.8968 0.1139 0.1448; 0.8440 0.1297 0.3898; 0.8933 0.1189 0.6351; 0.8585 0.1171 0.8776; 0.8413 0.3553 0.1489; 0.9103 0.3730 0.4073; 0.8407 0.3625 0.6602; 0.9245 0.3547 0.9058; 0.9078 0.6262 0.1313; 0.8598 0.6345 0.3925; 0.8896 0.6169 0.6378; 0.8600 0.6080 0.8861; 0.8353 0.8571 0.1596; 0.9007 0.8805 0.3989; 0.8330 0.8632 0.6564; 0.9114 0.8474 0.9073"}}, "notes_on_the_results": {"doubts": ["On the free path HSE06 has only a point at the r²SCAN+rVV10 top, and is much lower there. Its own top may lie elsewhere on that path and be higher.", "The free path's top lies at 0.27 eV a cell in PET-MAD and 0.60 in r²SCAN+rVV10, where an atom has moved 0.20 Å from the path. So the search is a poor guide here, and it wasn't tested that this saddle still joins the two states."]}, "run_times": ["tighter r²SCAN+rVV10 relaxations of the phases in our DFT code, 12 runs (96 atoms): 59 to 104 s each on 8 vCPUs (AMD EPYC 9755).", "one route's r²SCAN+rVV10 relaxations and elastic bands in our DFT code, with starts and steps from PET-MAD, 4 runs (96 atoms): 679 to 2,924 s each on 8 vCPUs (AMD EPYC 9755).", "a search for paths with PET-MAD, and its r²SCAN+rVV10 saddles in our DFT code, 2 runs (96 atoms): 693 to 1,334 s each on 16 vCPUs (Intel Xeon 6975P-C).", "r²SCAN+rVV10 single points in our DFT code, with a search for lower electronic states and Bader charges (96 atoms): 3,376 s on 8 vCPUs (AMD EPYC 9755).", "the phases, bands and saddle relaxed again in r²SCAN, in our DFT code, with steps from PET-MAD (96 atoms): 2,819 s on 8 vCPUs (AMD EPYC 9755).", "tighter r²SCAN relaxations of the phases in our DFT code (96 atoms): 265 s on 8 vCPUs (AMD EPYC 9755).", "r²SCAN single points in our DFT code, with a search for lower electronic states (96 atoms): 758 s on 8 vCPUs (AMD EPYC 9755).", "the phases, bands and saddle relaxed again in PBEsol, in our DFT code, with steps from PET-MAD (96 atoms): 2,161 s on 8 vCPUs (AMD EPYC 9755).", "tighter PBEsol relaxations of the phases in our DFT code (96 atoms): 165 s on 8 vCPUs (AMD EPYC 9755).", "PBEsol single points in our DFT code, with a search for lower electronic states (96 atoms): 191 s on 8 vCPUs (AMD EPYC 9755).", "the phases, bands and saddle relaxed again in LDA, in our DFT code, with steps from PET-MAD (96 atoms): 2,417 s on 8 vCPUs (AMD EPYC 9755).", "tighter LDA relaxations of the phases in our DFT code (96 atoms): 206 s on 8 vCPUs (AMD EPYC 9755).", "LDA single points in our DFT code, with a search for lower electronic states (96 atoms): 154 s on 8 vCPUs (AMD EPYC 9755).", "HSE06 single points in our DFT code, with a search for lower electronic states (96 atoms): 71 s on one H100.", "r²SCAN+rVV10 single points in our DFT code, with a search for lower electronic states and Berry phases (96 atoms): 3,060 s on 8 vCPUs (AMD EPYC 9755).", "r²SCAN single points in our DFT code, with a search for lower electronic states and Berry phases (96 atoms): 2,993 s on 8 vCPUs (AMD EPYC 9755).", "PBEsol single points in our DFT code, with a search for lower electronic states and Berry phases (96 atoms): 957 s on 8 vCPUs (AMD EPYC 9755).", "LDA single points in our DFT code, with a search for lower electronic states and Berry phases (96 atoms): 816 s on 8 vCPUs (AMD EPYC 9755).", "r²SCAN+rVV10 single points in our DFT code, with a search for lower electronic states, 2 runs (96 atoms): 232 to 268 s each on 8 vCPUs (AMD EPYC 9755)."]}